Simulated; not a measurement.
{"formula": "CuF", "space_group": "F-43m", "property": "relaxed structure and ground state", "method": {"name": "MS2", "program": "VASP 6.6.1", "in_general": "The crystal is relaxed with density functional theory in VASP, a plane-wave PAW code, using MS2, a meta-GGA functional, with spin. DFT starts from a learned potential's guess (PET-MAD or PET-OMat) where that lies near the starting structure, and from the starting structure too where the guess goes far. A few collinear magnetic orders are tried wherever a moment survives, and the relaxation keeps the starting symmetry unless such an order lowers it. All this is at 0 K, for perfectly ordered crystals, without zero-point energy, spin–orbit coupling, a Hubbard U or long-range dispersion forces. VASP gives the energies, forces and stresses, and our own optimiser moves the atoms and the cell, with the stress corrected for the finite cutoff. In our tests, runs on one structure settled in states up to 0.17 eV per atom apart, and volumes were up to 8% too small.", "caveats": ["The ground state's runs didn't search the filling of the open d or f shell, so a state of lower energy, perhaps with a gap, may have been missed.", "In our tests on magnetic metals, MS2's runs in VASP on one structure settled in states up to 0.17 eV per atom apart.", "This zinc-blende CuF rests on an early report, and its existence is doubted."]}, "caution": "Some of these results are doubtful; see the notes after them.", "values": {"volume_Å3_per_atom": 13.75, "density_g_per_cm3": 4.98, "formation_energy_eV_per_atom": -0.594, "band_gap_eV": 0.0, "magnetic_order": "ferromagnetic", "net_spin_moment_μB_per_formula_unit": 0.09, "largest_atomic_spin_moment_μB": 0.09}, "structure": {"cell": {"a": 4.792}, "sites": [["Cu", "4a", 0, 0, 0], ["F", "4c", 0.25, 0.25, 0.25]], "relaxed_in": "MS2", "starting_structure": "a calculated one from the Materials Project", "before_relaxation": {"space_group": "F-43m", "cell": {"a": 4.847}, "sites": [["Cu", "4a", 0, 0, 0], ["F", "4c", 0.25, 0.25, 0.25]]}}, "notes_on_the_results": {"notes": ["Relaxed CuF: space group F-43m, 2 atoms in the primitive cell, 13.75 Å³ per atom, 4.98 g/cm³", "Neighbours: Cu has 4 F at 2.07 Å [CuF₄ tetrahedron]. F has 4 Cu at 2.07 Å. The shortest Cu–Cu distance is 3.39 Å.", "Formation energy: −0.594 eV per atom, from fcc Cu (space group Fm-3m) and F₂ molecules.", "Magnetism: undecided, since the lowest states are too close to rank with confidence. The results here are for one of them, which is ferromagnetic, with a net moment of 0.09 μB per formula unit (μ₀M = 0.036 T). The moments within atomic spheres, whose radii are about 0.4 of each atom's shortest bond and so grow with it, are Cu 0.09 μB.", "This is the lowest state found from four collinear starts. On the structure relaxed from parallel spins, rougher runs with fewer k-points give the states these energies in meV per Cu: parallel, 0; no moments, +0.8. With each relaxed and with the full k-points, the best other state lies 1.8 meV per Cu higher.", "Band gap (MS2): none, so it is a metal. The density of states at the Fermi level, averaged over about 0.1 eV, is 0.74 per eV per atom. Its spin polarisation is 74%, in favour of the minority spin."]}, "run_times": {"this_calculation": ["The learned potential PET-MAD, first guess at the structure, which DFT may not use (2 atoms): 13 s on 4 vCPUs (Intel Xeon).", "VASP, MS2 single point, 5 runs (light settings): from 29 s (2 atoms, 6×6×6 k-mesh, spin-polarised) to 2.2 min (4 atoms, 256 k-points, spin-polarised) on 4 vCPUs, summing to 5.2 min.", "The learned potential PET-OMat, finite-difference Hessian to precondition DFT's relaxation, 3 runs (2 atoms): 11 to 14 s each on 4 vCPUs (AMD EPYC), summing to 36 s.", "VASP, MS2 relaxation, 2 runs (2 atoms, 3 steps): 2.7 min (16×16×16 k-mesh) and 5.1 min (12×12×12 k-mesh, spin-polarised) on 4 vCPUs.", "VASP, MS2 relaxation (2 atoms, 16×16×16 k-mesh, spin-polarised, 3 steps): 4.0 min on 16 vCPUs (AMD EPYC).", "VASP, MS2 single point with band energies (2 atoms, 16×16×16 k-mesh, bands at 145 k-points, spin-polarised): 3.6 min on 4 vCPUs (Intel Xeon).", "Together these used 2.2 vCPU-hours."]}}